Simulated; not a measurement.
{"material": "amorphous Sn₇₉W₁₃Ga₈ oxide", "family": "amorphous oxide semiconductors", "design": {"base": "Sn", "second": "W", "second_percent": 13, "third": "Ga", "third_percent": 8, "fourth": null, "fourth_percent": 0}, "nominal_atomic_percent": {"Ga": 2.59, "O": 67.64, "Sn": 25.57, "W": 4.21}, "method": "One cell of this glass, which learned potentials quenched from the melt and DFT then relaxed. One cell's values scatter about the glass's. Springs kept the hot anions from pairing. So fast a quench leaves more disorder than a real glass has, and the composition may really crystallise or unmix. VASP then calculated the cells in r²SCAN+rVV10 at one k-point, without spin. A cell counts as relaxed if no force is over 0.15 eV/Å. A learned potential proposes how the ions follow a strain or a field, and directions in which it slides are pinned. That can leave one cell's modulus a fifth too high. The moduli are Voigt's averages, an upper bound. Neighbours are counted within 1.32 times the cation's usual distance to its three nearest anions, and their means are over the cations. The mean bond length averages each kind of bond's median. The formation energy is from the elements' crystals and molecules, whose runs had their own cutoff and k-meshes, with no correction. The electrons' responses are plain r²SCAN's. The spectrum is of independent electrons on a finer mesh, with the empty bands raised by HSE06's shift. Tauc's line is fitted where α is 30,000 to 200,000 per cm, and no gap is given where it ends well below the cells' lowest transitions. The index is at 633 nm, from ε∞ in a finite field, with that spectrum's dispersion.", "check_against_measurements": {"summary": "Against measurements on dense films and bulk glasses of oxides and oxynitrides, this method's mean error, and its root-mean-square error in a change, were: density 1% low and 5% (45 cases); Young's modulus 18% low and 21% (29 cases); index 1% high and 3% (34 cases); dielectric constant κ 3% low and 37% (76 cases); Tauc gap 13% low and 23% (31 cases, and 1 with no value). Over amorphous materials of all sorts, they were 1% high and 2% for 50 bond lengths, and 1% high and 13% for 53 coordination numbers. No formation energy or thermal conductivity was compared.", "properties": {"density": {"bar": "met", "least_change_taken_as_resolved": "12%"}, "Young's modulus": {"bar": "missed, with an error in a change of 21% (23% among films), against a bar of 11% and 64% for predicting no change", "least_change_taken_as_resolved": "26%"}, "refractive index": {"bar": "missed, with an error in a change of 4.1% among films, against a bar of 3.5% and 19% for predicting no change", "least_change_taken_as_resolved": "7%"}, "dielectric constant κ": {"bar": "missed, with an error in a change of 37% (45% among films), against a bar of 15% and 90% for predicting no change", "least_change_taken_as_resolved": "57%"}, "mean bond length": {"bar": "missed, with an error in a change of 2.7% among films, against a bar of 2% and 22% for predicting no change", "least_change_taken_as_resolved": "4%"}, "mean coordination number": {"bar": "missed, with an error in a change of 13% (15% among films), against a bar of 10% and 69% for predicting no change", "least_change_taken_as_resolved": "17%"}}}, "atoms_in_the_cell": {"Ga": 2, "O": 67, "Sn": 26, "W": 4}, "density_g_per_cm3": 6.54, "youngs_modulus_gpa": 105.273, "mean_coordination": 5.781, "mean_bond_length_angstrom": 2.036, "formation_energy_ev_per_atom": -1.825, "bulk_modulus_gpa": 81.887, "shear_modulus_gpa": 40.939, "failures": [], "structure_from_the_learned_potential": {"cubic_cell_side_angstrom": 10.862, "positions_angstrom": {"Ga": [[0.934, 9.537, 9.565], [8.743, 2.326, 6.662]], "O": [[2.993, 7.519, 0.632], [2.88, 7.65, 3.63], [4.206, 2.856, 0.032], [6.902, 1.705, 0.961], [4.79, 0.922, 8.789], [9.831, 3.258, 5.257], [9.759, 3.5, 7.732], [5.768, 6.974, 6.573], [5.283, 8.919, 4.336], [7.971, 7.926, 4.447], [5.415, 5.708, 0.669], [3.399, 2.827, 5.671], [1.31, 4.205, 6.943], [5.285, 8.336, 1.578], [9.177, 4.806, 2.164], [7.42, 8.637, 10.437], [5.845, 1.92, 5.065], [4.874, 8.62, 9.662], [0.657, 4.476, 9.741], [2.787, 5.047, 1.342], [10.032, 8.736, 9.415], [6.082, 10.19, 6.618], [0.983, 1.46, 6.506], [8.163, 9.782, 1.975], [5.214, 4.648, 5.521], [1.083, 3.022, 3.626], [7.322, 3.487, 6.383], [8.747, 6.113, 10.029], [0.824, 0.042, 4.204], [3.759, 8.586, 6.762], [0.158, 6.628, 7.407], [0.298, 6.496, 0.676], [1.179, 9.728, 7.743], [7.524, 4.98, 4.305], [9.768, 1.35, 2.233], [1.802, 7.817, 9.206], [5.189, 6.352, 3.588], [7.733, 7.089, 1.939], [3.21, 5.36, 9.17], [9.222, 3.102, 10.466], [2.623, 10.428, 9.931], [10.414, 5.857, 4.517], [1.365, 8.762, 5.403], [8.78, 0.567, 10.667], [4.459, 0.411, 0.479], [6.206, 6.078, 9.059], [0.308, 8.547, 2.817], [2.913, 6.215, 6.203], [2.663, 9.809, 2.083], [6.643, 3.55, 10.042], [1.921, 1.729, 0.501], [0.136, 3.365, 1.3], [7.948, 2.51, 3.642], [8.539, 5.923, 7.017], [7.408, 10.451, 4.322], [0.164, 1.235, 9.296], [5.587, 3.53, 2.841], [3.293, 0.01, 4.792], [9.142, 0.525, 6.293], [7.577, 8.542, 7.771], [0.143, 10.12, 0.391], [7.746, 1.653, 8.405], [5.03, 4.049, 7.93], [9.771, 8.864, 6.454], [5.745, 0.391, 2.838], [3.34, 2.112, 2.86], [2.681, 2.491, 8.676]], "Sn": [[9.067, 9.468, 0.172], [3.337, 4.336, 6.867], [10.033, 4.936, 0.238], [1.857, 6.165, 10.386], [2.14, 1.669, 4.777], [8.776, 6.305, 3.531], [0.189, 10.484, 6.194], [5.254, 0.028, 4.854], [9.285, 7.476, 8.087], [4.322, 7.293, 5.142], [3.905, 9.33, 0.413], [9.91, 3.187, 3.25], [7.821, 0.782, 2.651], [4.994, 1.889, 1.751], [6.751, 8.621, 2.975], [4.044, 6.58, 2.039], [6.614, 5.219, 7.188], [2.089, 3.251, 1.83], [5.505, 8.61, 7.848], [10.782, 1.333, 0.411], [1.867, 7.837, 7.153], [0.704, 2.844, 8.308], [6.999, 6.791, 10.846], [4.895, 4.597, 9.889], [10.34, 4.965, 6.305], [7.991, 9.616, 6.036]], "W": [[1.71, 9.218, 3.513], [6.326, 3.592, 4.502], [3.465, 1.271, 9.808], [7.762, 2.144, 10.09]]}}, "structure_relaxed_by_dft": {"cubic_cell_side_angstrom": 10.852, "positions_angstrom": {"Ga": [[0.923, 9.529, 9.559], [8.726, 2.332, 6.673]], "O": [[2.986, 7.499, 0.634], [2.885, 7.587, 3.62], [4.182, 2.855, 0.039], [6.891, 1.694, 0.97], [4.842, 0.944, 8.848], [9.82, 3.255, 5.256], [9.75, 3.514, 7.74], [5.794, 7.009, 6.571], [5.278, 8.942, 4.35], [7.969, 7.934, 4.449], [5.406, 5.689, 0.667], [3.346, 3.016, 5.457], [1.313, 4.206, 6.951], [5.271, 8.323, 1.561], [9.206, 4.802, 2.187], [7.399, 8.627, 10.423], [5.789, 1.971, 5.06], [4.863, 8.589, 9.653], [0.661, 4.466, 9.743], [2.779, 5.029, 1.374], [10.012, 8.716, 9.414], [6.083, 10.228, 6.644], [1.012, 1.466, 6.489], [8.114, 9.744, 1.993], [5.233, 4.719, 5.499], [1.048, 2.979, 3.59], [7.304, 3.492, 6.378], [8.722, 6.063, 10.034], [0.829, 10.85, 4.189], [3.771, 8.599, 6.768], [0.182, 6.629, 7.393], [0.282, 6.483, 0.677], [1.178, 9.72, 7.732], [7.551, 4.999, 4.299], [9.745, 1.322, 2.251], [1.801, 7.811, 9.205], [5.284, 6.442, 3.554], [7.758, 7.068, 1.92], [3.204, 5.352, 9.171], [9.177, 3.09, 10.451], [2.632, 10.412, 9.903], [10.439, 5.871, 4.531], [1.394, 8.721, 5.392], [8.766, 0.531, 10.659], [4.421, 0.405, 0.517], [6.205, 6.046, 9.047], [0.26, 8.464, 2.823], [2.932, 6.224, 6.209], [2.639, 9.76, 2.096], [6.604, 3.496, 9.995], [1.91, 1.711, 0.473], [0.118, 3.327, 1.269], [7.912, 2.516, 3.629], [8.54, 5.923, 7.006], [7.422, 10.509, 4.368], [0.157, 1.22, 9.281], [5.552, 3.568, 2.828], [3.309, 0.05, 4.868], [9.166, 0.534, 6.303], [7.589, 8.562, 7.77], [0.143, 10.096, 0.409], [7.767, 1.615, 8.378], [5.011, 4.038, 7.9], [9.776, 8.861, 6.417], [5.732, 0.393, 2.859], [3.309, 2.066, 2.83], [2.691, 2.473, 8.633]], "Sn": [[9.052, 9.429, 0.202], [3.327, 4.34, 6.847], [10.013, 4.916, 0.242], [1.847, 6.161, 10.381], [2.145, 1.676, 4.755], [8.813, 6.327, 3.532], [0.209, 10.485, 6.183], [5.266, 0.055, 4.872], [9.298, 7.489, 8.04], [4.344, 7.293, 5.143], [3.895, 9.312, 0.41], [9.875, 3.166, 3.253], [7.801, 0.76, 2.663], [4.99, 1.889, 1.766], [6.707, 8.539, 2.977], [4.045, 6.558, 2.04], [6.608, 5.231, 7.165], [2.069, 3.23, 1.814], [5.516, 8.638, 7.845], [10.751, 1.312, 0.407], [1.897, 7.833, 7.158], [0.702, 2.849, 8.319], [6.99, 6.775, 10.83], [4.888, 4.582, 9.867], [10.339, 4.962, 6.303], [7.994, 9.644, 6.048]], "W": [[1.671, 9.15, 3.508], [6.327, 3.623, 4.48], [3.458, 1.278, 9.811], [7.737, 2.105, 10.072]]}}, "run_times": ["melt and quench on the learned potential PET-MAD-S 1.6 (with VASP's single points, to correct its pressure), 6 runs (99 to 101 atoms): 2,984 to 4,954 s each on 16 vCPUs (AMD EPYC, Intel Xeon).", "r²SCAN+rVV10 relaxation in VASP, 6 runs (99 to 101 atoms): 1,604 to 2,746 s each on 16 vCPUs (AMD EPYC, Intel Xeon).", "r²SCAN response to a field in VASP, 4 runs (99 to 101 atoms): 1,855 to 3,275 s each on 16 vCPUs (AMD EPYC, Intel Xeon).", "r²SCAN+rVV10 force constants in VASP, 4 runs (99 to 101 atoms): 1,128 to 2,178 s each on 16 vCPUs (AMD EPYC, Intel Xeon).", "r²SCAN+rVV10 elastic constants in VASP, 6 runs (99 to 101 atoms): 1,899 to 3,286 s each on 16 vCPUs (AMD EPYC, Intel Xeon).", "HSE06 levels in VASP, 4 runs (99 to 101 atoms): 206 to 572 s each on 16 vCPUs (AMD EPYC, Intel Xeon).", "r²SCAN optical spectrum in VASP, 4 runs (99 to 101 atoms): 1,178 to 2,049 s each on 16 vCPUs (AMD EPYC, Intel Xeon)."]}